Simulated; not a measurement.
{"formula": "ZnBeSe2", "space_group": "I-42d", "property": "orbital make-up of the electronic states", "method": {"name": "r²SCAN, with Löwdin's projections of the states", "program": "our DFT code", "known_error": "In our tests on 61 crystals, our DFT code and VASP agreed within 0.05 eV on a centre and 1 point on a share nine times in ten, but another choice of orbitals often changes a share by 10 to 60% of itself, and typically moves a centre by 0.1 eV, or by 0.3 for an early metal's d and 0.7 for a metal's p."}, "notes": ["Our DFT code projects the states on free atoms' orbitals, made orthogonal by Löwdin's method, and our own script averages over energy, so counts and shares are approximate.", "A shell's centre is the mean energy of the middle 80% of its filled states, over all its element's atoms, and its marks are the means around their 10% and 90% points. Its count includes its share of the bonds, so a formally empty shell has one too.", "In our tests against measurement (in arXiv:1505.05245 and arXiv:2007.11150), r²SCAN put the d states of Zn and Cd 1.6 to 3.2 eV too high.", "Energies are from the valence-band top, and states are counted down to −17 eV. A shell may have gaps between its marks, so its centre is a mean and needn't be a level. Weight in a distant band can pull a mark far out, and the centre too.", "The shares of the highest filled and the lowest empty state are means over any states that are degenerate with them. Those within 0.3 eV can differ, since a flatter band nearby can outweigh that state.", "These states are calculated without spin–orbit coupling, which would split Se 4p.", "The remaining notes are on the crystal's structure and ground state.", "The gap in r²SCAN is typically 20 to 30% too narrow, by our tests."], "caution": "Some of these results are doubtful; see the notes after them.", "values": {"filled_shells": {"Zn 3d": {"electrons_per_atom": 10.0, "centre_eV": -6.36, "lower_mark_eV": -6.5, "upper_mark_eV": -5.9}, "Se 4p": {"electrons_per_atom": 4.8, "centre_eV": -2.59, "lower_mark_eV": -5.2, "upper_mark_eV": -0.8}}, "shares_within_0.3_eV_of_the_valence_band_top_percent": {"Se 4p": 91, "Zn 3d": 4, "the rest": 5}, "shares_within_0.3_eV_of_the_conduction_band_bottom_percent": {"Se 4p": 5, "the rest": 95}, "shares_of_the_highest_filled_state_percent": {"Se 4p": 92, "Zn 3d": 4, "the rest": 4}, "shares_of_the_lowest_empty_state_percent": {"Se 4p": 5, "the rest": 95}}, "structure": {"cell": {"a": 5.434, "c": 10.708}, "sites": [["Zn", "4a", 0, 0, 0], ["Be", "4b", 0, 0, 0.5], ["Se", "8d", 0.2813, 0.25, 0.125]], "relaxed_in": "r²SCAN", "starting_structure": "a calculated one, made by putting other elements into a structure from the Materials Project or the Crystallography Open Database and relaxing it with the learned potential PET-OMat"}, "ground_state": {"method": "r²SCAN", "program": "our DFT code", "energy_above_hull_meV_per_atom": 10, "magnetic_order": "none"}, "notes_on_the_results": {"notes": ["The rest of the states lies in shells that aren't named, such as most elements' outer s, or in no orbital, as between the atoms. At the conduction-band bottom it is so large that the named shells are a poor description. Most metals' empty p shells aren't projected on, so their neighbours' counts and shares take in part of that weight."]}, "run_times": {"this_property": ["Our DFT code, r²SCAN single point with density of states (8 atoms, 5×5×5 k-mesh, 12×12×12 k-mesh for the density of states): 21 s on 16 vCPUs (AMD EPYC)."]}}